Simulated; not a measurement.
{"formula": "Ti6WGa5", "space_group": "C2/m", "property": "relaxed structure and formation energy", "method": {"name": "r²SCAN", "program": "dft", "known_error": "On alloys and other crystals with few anions or none in our tests, it missed measured formation enthalpies by 0.05 eV per atom and volumes by 1.5% on average. Its competing phases and elements may have used any of our builds. Put on one zero, their energies agreed within 0.13 meV per atom in nine of ten, but about one magnetic run in fifty ended in another state."}, "notes": ["A learned potential took the relaxation's first steps, and DFT finished it. No distortion of lower symmetry was looked for, except any that an order of spins or orbitals brings, so the crystal may be unstable against one.", "The values with spin–orbit coupling rest on a further run, with no atom moved. All the others leave it out.", "The hull is built from a list of measured and predicted phases of these elements, in the same method. Most of those were relaxed by a learned potential and then loosely by DFT, which in a few left the potential's cell as it was.", "In our tests the cohesive energies of 22 transition metals missed by 0.4 eV per atom on average, and a compound carries its elements' errors in proportion.", "The states at the Fermi level are averaged over about 0.1 eV.", "A label such as Ti1 counts that element's sites, in the structure's order.", "The formation energy is relative to ω-Ti (lower in r²SCAN than its usual form), bcc W and α-Ga.", "Our list of phases has no other structure of this formula, so none was compared."], "values": {"formation_energy_eV_per_atom": -0.436, "energy_above_hull_meV_per_atom": 42, "cohesive_energy_eV_per_atom": 4.63, "band_gap_eV": 0.0, "states_at_fermi_level_per_eV_per_atom": 0.74, "unenhanced_sommerfeld_coefficient_mJ_per_K2_per_mol_of_atoms": 1.73, "density_g_per_cm3": 7.29, "volume_Å3_per_atom": 15.55, "magnetic_order": "none", "formation_energy_with_spin_orbit_eV_per_atom": -0.433, "band_gap_with_spin_orbit_eV": 0.0, "states_at_fermi_level_with_spin_orbit_per_eV_per_atom": 0.74, "dimensions_of_bonding": 3, "is_polar": false, "nearest_neighbours_Å": {"Ti–Ga": 2.72, "Ti–W": 2.73}, "neighbours": {"Ti1": "6 Ga (2 at 2.74, 2 at 2.76 and 2 at 2.78 Å), 2 W at 2.77 Å and 4 Ti (1 at 2.87, 2 at 2.92 and 1 at 2.93 Å) [cuboctahedron]", "Ti2": "7 Ga at 2.72 to 2.83 Å, 1 W at 2.73 Å and 4 Ti at 2.85 to 2.92 Å [cuboctahedron]", "W": "8 Ti (4 at 2.73 and 4 at 2.77 Å) and 4 Ga (2 at 2.88 and 2 at 2.90 Å) [cuboctahedron]", "Ga1": "8 Ti (4 at 2.73 and 4 at 2.76 Å), 2 W at 2.90 Å and 2 Ga at 2.96 Å [cuboctahedron]", "Ga2": "8 Ti at 2.72 to 2.83 Å, 3 Ga (1 at 2.84 and 2 at 2.90 Å) and 1 W at 2.88 Å [cuboctahedron]", "Ga3": "8 Ti (2 at 2.75, 4 at 2.77 and 2 at 2.78 Å) and 4 Ga (1 at 2.84, 2 at 2.90 and 1 at 2.96 Å) [cuboctahedron]"}, "lowest_mixture_of_other_formulas": [{"formula": "TiGa", "space_group": "P4/mmm", "share_of_atoms": 0.6, "formation_energy_eV_per_atom": -0.527, "structure_is_from": "the Materials Project"}, {"formula": "Ti5Ga3", "space_group": "I4/mcm", "share_of_atoms": 0.311, "formation_energy_eV_per_atom": -0.507, "structure_is_from": "the Materials Project"}, {"formula": "TiW15", "space_group": "Pm-3m", "share_of_atoms": 0.089, "formation_energy_eV_per_atom": -0.043, "structure_is_from": "our own calculations"}], "energy_above_that_mixture_meV_per_atom": 42}, "structure": {"cell": {"a": 13.742, "b": 5.794, "c": 4.708, "beta": 95.32}, "sites": [["Ti", "4g", 0, 0.2525, 0], ["Ti", "8j", 0.165, 0.2502, 0.6521], ["W", "2c", 0, 0, 0.5], ["Ga", "2d", 0, 0.5, 0.5], ["Ga", "4i", 0.1641, 0, 0.1622], ["Ga", "4i", 0.3301, 0, 0.8443]], "relaxed_in": "r²SCAN", "before_relaxation": {"source": "a calculated one from the Alexandria database", "space_group": "C2/m", "cell": {"a": 13.807, "b": 5.836, "c": 4.729, "beta": 95.43}, "sites": [["Ti", "4g", 0, 0.2526, 0], ["Ti", "8j", 0.1649, 0.2501, 0.6519], ["W", "2c", 0, 0, 0.5], ["Ga", "2d", 0, 0.5, 0.5], ["Ga", "4i", 0.1642, 0, 0.1616], ["Ga", "4i", 0.33, 0, 0.8446]]}}, "notes_on_the_results": {"notes": ["No lower state came from starting with parallel or opposed spins. The first, coarse run had moments, which died in the relaxation."]}, "run_times": {"relaxation_and_ground_state": ["The learned potential PET-MAD, first guess at the structure, which DFT may not use (12 atoms): 10 s on 4 vCPUs (AMD EPYC).", "r²SCAN single point, 3 runs (12 atoms): from 15 s (192 k-points, light settings) to 25 s (48 k-points, spin-polarised) on 4 vCPUs (AMD EPYC), summing to 57 s.", "r²SCAN single point, 9 runs: from 9 s (12 atoms, 192 k-points, spin-polarised, light settings) to 36 s (24 atoms, 96 k-points, spin-polarised, light settings) on 16 vCPUs (AMD EPYC), summing to 2.5 min.", "r²SCAN relaxation, 2 runs (12 atoms, 216 k-points, spin-polarised, 7 steps): 31 to 37 s each on 16 vCPUs (AMD EPYC).", "r²SCAN single point with band energies (12 atoms, 270 k-points, bands at 320 k-points): 19 s on 16 vCPUs (AMD EPYC).", "r²SCAN single point with density of states (12 atoms, 120 k-points, 960-point k-mesh for the density of states): 9 s on 16 vCPUs (AMD EPYC).", "r²SCAN+SOC single point with density of states (12 atoms, 120 k-points, 960-point k-mesh for the density of states): 58 s on 16 vCPUs (AMD EPYC).", "Together these used 86 vCPU-minutes."]}}